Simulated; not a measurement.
{"formula": "RuSbO4", "space_group": "P2/c", "property": "band gap", "method": {"name": "HSE06, without phonons or spin–orbit coupling", "program": "dft", "known_error": "In our one test on a magnet of a 4d or 5d metal HSE06's gap was about 2 eV wider than the measured one, and in 44 magnetic insulators of 3d metals it missed by 0.7 eV on average."}, "notes": ["Whether the gap is direct is judged in the zone of the magnetic cell, which is twice as large as the crystal's primitive cell and folds its bands.", "Spin–orbit coupling, which is left out, may change this gap.", "An atomic sphere holds only a third to three quarters of a 4d or 5d ion's spin.", "The remaining notes are on the crystal's structure and ground state.", "The magnetic orders were compared without spin–orbit coupling, which is strong on Ru, and can change which is lowest.", "r²SCAN can choose the wrong magnetic order, or give one to a crystal that really has none."], "caution": "Some of these results are doubtful; see the notes after them.", "values": {"band_gap_eV": 1.72, "gap_type": "indirect", "least_direct_gap_eV": 1.95, "band_gap_with_spin_orbit_eV": null, "sizes_of_the_largest_moments_within_atomic_spheres_μB": {"Ru": 0.65}}, "structure": {"cell": {"a": 4.596, "b": 5.641, "c": 5.171, "beta": 90.18}, "sites": [["Ru", "2e", 0, 0.1438, 0.25], ["Sb", "2f", 0.5, 0.6599, 0.25], ["O", "4g", 0.2404, 0.1082, 0.5815], ["O", "4g", 0.2718, 0.3903, 0.0771]], "relaxed_in": "r²SCAN", "starting_structure": "a calculated one from the Open Quantum Materials Database"}, "ground_state": {"method": "r²SCAN", "program": "dft", "energy_above_hull_meV_per_atom": 79, "band_gap_eV": 0.37, "band_gap_with_spin_orbit_eV": 0.36, "magnetic_order": "antiferromagnetic"}, "notes_on_the_results": {"notes": ["HSE06 can hold up moments and open a false gap in a compound of a 4d or 5d metal that is really a metal, as many ruthenates and molybdates are.", "HSE06 with spin–orbit coupling isn't set up here for magnets. The change that the coupling makes in r²SCAN would leave a gap of 1.72 eV, but what it does to this partly filled shell there needn't hold in HSE06.", "The remaining notes are on the crystal's structure and ground state.", "The crystal lies 79 meV per atom above another structure of this formula, one from Alexandria in space group I4_1md.", "In its magnetic order, a distortion strains the crystal by up to 1.0% and shifts atoms by up to 0.03 Å, which is averaged out in the structure that is given."]}, "run_times": {"this_property": ["HSE06 single point with band energies (24 atoms, 36 k-points, bands at 8 k-points, spin-polarised): 92 s on 16 vCPUs (Intel Xeon)."]}}